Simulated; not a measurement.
{"formula": "Nb3V5", "space_group": "Cmmm", "property": "plasma frequency and Fermi velocity", "method": {"name": "r²SCAN", "program": "The DFT code and BoltzTraP2 26.3.1", "known_error": "In our tests on 28 metals, its plasma frequencies missed the measured ones by 13% in the median and were mostly too high, most of all in the magnets Fe and FeSn, at 1.7 and 2.6 times the measured."}, "notes": ["The sums over the Fermi surface are at 300 K, without spin–orbit coupling. The plasma frequency is Drude's, unscreened. All electrons are taken to have one mean free path λ, which isn't calculated. Correlations that make electrons heavier are left out.", "These are the figures of the magnetic order that is given, and can change much with that order."], "caution": "Some of these results are doubtful; see the notes after them.", "values": {"plasma_frequency_eV": 4.59, "rms_fermi_velocity_1e5_m_per_s": 3.19, "resistivity_times_mean_free_path_1e-16_ohm_m2": 8.39, "lowest_plasma_frequency_eV": 3.29, "highest_plasma_frequency_eV": 5.6, "resistivity_times_mean_free_path_along_best_axis_1e-16_ohm_m2": 5.79, "resistivity_times_mean_free_path_along_worst_axis_1e-16_ohm_m2": 15.7}, "structure": {"cell": {"a": 3.163, "b": 4.452, "c": 17.22}, "sites": [["Nb", "2a", 0, 0, 0], ["Nb", "4l", 0, 0.5, 0.1455], ["V", "2d", 0, 0, 0.5], ["V", "4k", 0, 0, 0.2759], ["V", "4l", 0, 0.5, 0.3875]], "relaxed_in": "r²SCAN", "starting_structure": "a calculated one from the Alexandria database"}, "ground_state": {"method": "r²SCAN", "program": "dft", "energy_above_hull_meV_per_atom": 86, "magnetic_order": "antiferromagnetic", "kind_of_order_is_decided_in_this_method": false}, "notes_on_the_results": {"notes": ["The plasma frequency is 5.60 eV along a, 4.58 along b and 3.29 along c, with a root mean square of 4.59. On their own k-mesh, these sums have 1.20 states per eV and atom at the Fermi level.", "The resistivity times λ is 5.79 × 10⁻¹⁶ Ω m² along a, 8.25 along b and 15.7 along c, with a harmonic mean of 8.39.", "A check of the slopes at some points suggests that the interpolation makes the plasma frequency about 4% too low.", "The remaining notes are on the crystal's structure and ground state.", "The magnetic order is undecided, since the lowest states are too close to rank with confidence. DFT often gives a metal weak moments that the real one lacks, so this one's may not be real."]}, "run_times": {"this_property": ["r²SCAN single point with band energies, 62 runs (16 atoms, 384 k-points, spin-polarised): from 67 s (bands at 435 k-points) to 4.9 min (bands at 434 k-points) on 16 vCPUs, summing to 3.0 h.", "BoltzTraP2, band interpolation and Boltzmann transport, 4 runs (16 atoms, 38 bands): from 8 s (129 irreducible k-points) to 31 s (1,978 irreducible k-points) on 4 vCPUs (AMD EPYC), summing to 59 s.", "BoltzTraP2, band interpolation and Boltzmann transport, 2 runs (16 atoms, 38 bands): 92 s (5,518 irreducible k-points) and 14 min (15,210 irreducible k-points) on 32 vCPUs.", "Together these used 57 vCPU-hours."]}}